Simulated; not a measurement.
{"property": "capture of carriers at a defect's level", "host": "α-Al₂O₃", "formula": "Al2O3", "space_group": "R-3c", "defect": "Ge on a site of Al next to Hf on a site of Al", "symbol": "Ge_Al–Hf_Al", "level": "(-1/-2)", "series": ["Capture at the levels of Ge_Al–Hf_Al in α-Al₂O₃", "Capture at the (-1/-2) level of Ge_Al in α-Al₂O₃, alone and with a neighbouring defect", "Capture at the (-1/-2) level of Hf_Al in α-Al₂O₃, alone and with a neighbouring defect"], "method": "Every value is calculated by DFT, and not measured, in our plane-wave PAW DFT code. Each is under its method's name: the screened hybrid HSE06; DD-r²SCAN, which is r²SCAN with a share of 1/ε∞ = 0.322 of unscreened exact exchange; the middle-range hybrid HISS; or plain r²SCAN, whose gap is too narrow. The cell has 190 sites, on r²SCAN's lattice, with one mean-value k-point and smooth cutoffs centred on 510 eV (HSE06 and HISS) and 540 eV (DD-r²SCAN and r²SCAN). Each charge's start came from a search of many sites, shapes and spins in r²SCAN and HSE06, on an earlier build. HSE06 relaxed those starts. To find two states that a downhill path joins, one charge's structure is then given the other charge and relaxed. Each method relaxed both states at those spins, and followed each along the line through the minima, with closed shells kept unpolarised. Lower electronic states were searched for at both minima's structures, and not at the other points. The points take a looser SCF tolerance than the default, which moved a test's energy by under 0.2 meV. Where the carrier leaves its orbital on the defect, the difference of the two curves is extended as a straight line. Levels have Kumagai and Oba's correction (Phys. Rev. B 89, 195205), and count from that method's own band edges. The ions beyond the cell are added, as a second vibration that a point charge displaces, to the relaxation energies, Huang–Rhys factors, light, barriers and cross-sections. Cross-sections follow Alkauskas, Yan and Van de Walle (Phys. Rev. B 90, 075202), on each method's anharmonic curves. All take HSE06's electron–phonon coupling with the bands within 26 meV of the edge, uncorrected for the cell's charge, and a point charge's Sommerfeld factor at HSE06's harmonic mean mass. That analysis is by our own code. There is no spin–orbit coupling, dispersion term, vibrational entropy or narrowing of the gap by vibrations.", "lab_check": {"result": "This kind missed most of the marks that were set before it was compared with measurements. Only its levels passed. The figures are HSE06's, mostly for Si, Ge and GaN, and no gate oxide or silicon nitride was checked.", "levels": "Passed in HSE06 and DD-r²SCAN, and missed in the other two. 55 of 57 were found, and missed by 0.13 eV on average (10% of the gap), and by up to 0.67. DD-r²SCAN's missed by 0.13, HISS's by 0.18 and r²SCAN's by 0.28. Differences within a host missed by 0.14 eV, which is 90% of their mean size, though those over 0.2 eV had the right sign in 93% of pairs. The only three in oxides (Ga₂O₃ and ZnO) were all about 0.4 eV too shallow (34 to 71% of their depth). HSE06's gaps of GaN and AlN are 8% too narrow, and the other hybrids' 5 to 16% too wide. Oxides' gaps may be further off.", "relaxation_energies": "Missed. 20 were too large by 0.17 eV on average (53% of the measured mean), as an offset and not a factor, and the other hybrids' were larger still. In GaN about 0.07 eV of that comes from how the measured ones are defined. Changes within a host were good to 28%, and those over 0.1 eV had the right sign in 96% of pairs. Ten phonon energies were 37% too low, largely as they leave out the ions beyond the cell.", "light": "Missed. All 16 energies were too low, by 0.45 eV on average (17%; DD-r²SCAN's missed by 12% and HISS's by 11%) and by up to 1.3 in ZnO, though changes over 0.2 eV within a host all had the right sign. Ten widths in GaN were within 11% on average, but their order was unreliable.", "cross_sections": "Missed badly. 30 of 44 got a value. The 16 that release under three times their relaxation energy were off by a median factor of 10, and by up to 10⁵. The other 14 were off by a median factor of about 6,000, and by up to 10¹⁰ or more, nearly all too low, as were all 7 at attractive centres.", "barriers": "Missed. The cross-sections' own had a value for only 11, which missed by 0.02 eV on average, or as much as their size. Of the 16 classical barriers on the curves, 8 were under 0.1 eV, and the rest were 0.12 to 2.3 eV. So a high barrier or a small cross-section here doesn't show that the real capture is slow."}, "known_error": "A random sample, of 69 levels of 25 defects, was repeated in HSE06 in a cell about twice as large, at one k-point. In gaps over 2 eV the levels moved by 0.3% of the gap on average, the relaxation energies by 1.5% of their mean and the barriers by 5% of theirs. In narrower gaps those were 1.3%, 7% and 27%, the last mostly in a few cases. Cross-sections typically moved under twofold, but at worst by over 10⁵ (in Ge). By the later, fuller set of those repeats, about one in nine distances between the minima, and one in seven Huang–Rhys factors, moved by 10% or more. Searching 26 crossings in all coordinates changed their barriers by about 20% of their mean, and lowered 5 by over 0.1 eV. In a small cell, VASP's HSE06 repeated 172 sums of the two relaxation energies to 0.3% of their mean in the wider gaps, and to 0.5% in the narrower. In one more it ended in another electronic state, and was 55% higher. A barrier that rests on an extended curve is rough. Searching 61 defects again, with three times the random moves, found a lower state at 7 of their 183 stable charges (4%).", "definitions": "Q is the mass-weighted distance along the straight line from the higher charge's minimum (x = 0) to the lower's (x = 1). A charge's relaxation energy is its energy at the other's structure above its own minimum. Its phonon energy is from the cell's curvature along Q about that minimum, and its Huang–Rhys factor counts the phonons in its relaxation. A barrier on the curves is the least classical energy at which the two states meet, with the carrier at its band's edge. Tunnelling or a crossing off the line can make a real activation energy far lower, and a repulsive centre's field adds to it. Marcus's is (released − λ)²/4λ, for the mean relaxation energy λ, where the two are within twofold. A capture is inverted if it releases more than the final charge's relaxation energy. Light's energies are vertical ones, between the level and that band's edge. They're given where they lie in the gap and both charges keep the carrier on the defect, and don't show that it glows. A width is at half height, for a Gaussian. It takes one vibration along the line for all those in the cell, and so is narrower than they would give wherever soft and stiff ones both take part. A cross-section is for direct capture by many phonons alone, into one final structure, and is the coefficient over √(3kT/m), with the density-of-states mass. It leaves out capture through excited or hydrogen-like states, other vibrations, Auger capture and light, so a real one can be far larger. The carrier is taken to be in its band, though many oxides trap holes by themselves. A host's atom between the sites, with an empty site beside it, has sometimes just swung aside by about 1 Å, with its bonds whole. A small v is a vacancy.", "notes_with_values_in_HSE06_unless_they_name_another_method": ["Some of these results are doubtful; see the notes after them."], "band_gap_eV": {"HSE06": 8.11, "DD-r²SCAN": 10.15, "HISS": 9.45, "r²SCAN": 7.15}, "level_above_valence_band_eV": {"HSE06": 6.88, "DD-r²SCAN": 8.01, "HISS": 7.54, "r²SCAN": 6.18}, "distance_between_the_minima_u½Å": {"HSE06": 4.55, "DD-r²SCAN": 4.72, "HISS": 4.73, "r²SCAN": 4.52}, "longest_move_of_an_atom_Å": {"HSE06": 0.75, "DD-r²SCAN": 0.8, "HISS": 0.8, "r²SCAN": 0.73}, "part_of_each_relaxation_energy_from_ions_beyond_the_cell_eV": 0.39, "states": [{"charge": -1, "net_spin_μB": 1, "structure_in_HSE06": "One Ge lies 0.49 Å from a 6-fold site of Al, with 3 O at 2.00 Å. One Hf lies 0.43 Å from a 6-fold site of Al, with 6 O at 2.00 to 2.17 Å. Those two atoms are 2.70 Å apart.", "relaxation_energy_eV": {"HSE06": 2.41, "DD-r²SCAN": 2.6, "HISS": 2.59, "r²SCAN": 2.38}, "phonon_energy_meV": {"HSE06": 42, "DD-r²SCAN": 44, "HISS": 44, "r²SCAN": 42}, "Huang_Rhys_factor": {"HSE06": 51.0, "DD-r²SCAN": 54.0, "HISS": 54.0, "r²SCAN": 51.0}}, {"charge": -2, "net_spin_μB": 0, "structure_in_HSE06": "One Ge lies 0.61 Å from a 6-fold site of Al, with 3 O at 2.04 Å and 1 Al at 2.45 Å. One Hf lies 0.53 Å from a 6-fold site of Al, with 6 O at 1.98 to 2.21 Å. Those two atoms are 2.73 Å apart. Of the host's other atoms, these have drawn apart: Al–O from 1.97 to 2.63 Å, Al–O from 1.97 to 2.63 Å and Al–O from 1.97 to 2.63 Å.", "relaxation_energy_eV": {"HSE06": 1.39, "DD-r²SCAN": 1.57, "HISS": 1.56, "r²SCAN": 1.31}, "phonon_energy_meV": {"HSE06": 40, "DD-r²SCAN": 43, "HISS": 43, "r²SCAN": 39}, "Huang_Rhys_factor": {"HSE06": 28.0, "DD-r²SCAN": 31.0, "HISS": 30.0, "r²SCAN": 27.0}}], "electron_capture": {"reaction": "Ge_Al–Hf_Al(-1) + e⁻ → Ge_Al–Hf_Al(-2)", "centre": "repulsive", "energy_released_eV": {"HSE06": 1.23, "DD-r²SCAN": 2.14, "HISS": 1.9, "r²SCAN": 0.97}, "barrier_on_the_curves_eV": {"HSE06": 0.01, "HISS": 0.05, "r²SCAN": 0.05}, "Marcus's_barrier_eV": {"HSE06": 0.06, "DD-r²SCAN": 0.0, "HISS": 0.0, "r²SCAN": 0.1}, "emitted_light_eV": {"DD-r²SCAN": 0.57, "HISS": 0.35}, "absorbed_light_that_frees_the_carrier_eV": {"HSE06": 3.64, "DD-r²SCAN": 4.73, "HISS": 4.49, "r²SCAN": 3.35}, "direct_multiphonon_cross_section_at_300_K_cm²": {"HSE06": 4.8e-16, "DD-r²SCAN": 4.5e-17, "HISS": 1.9e-16, "r²SCAN": 1.9e-16}, "its_range_among_the_hybrids_in_decades": 1.0, "in_HSE06": {"coupling_eV_per_u½Å": 0.042, "coupling_taken_at": "Ge_Al–Hf_Al(-2)", "Sommerfeld_factor_at_300_K": 0.011, "coefficient_at_300_K_cm³_per_s": 9.1e-09, "cross_section_cm²": {"150 K": 1.4e-16, "450 K": 7.9e-16}, "its_activation_energy_near_300_K_eV": 0.04}}, "hole_capture": {"reaction": "Ge_Al–Hf_Al(-2) + h⁺ → Ge_Al–Hf_Al(-1)", "centre": "attractive", "energy_released_eV": {"HSE06": 6.88, "DD-r²SCAN": 8.01, "HISS": 7.54, "r²SCAN": 6.18}, "barrier_rests_on_an_extended_curve_in": "HSE06, DD-r²SCAN and r²SCAN", "barrier_on_the_curves_eV": {"HSE06": "over 2.5", "DD-r²SCAN": "over 2.5", "HISS": "over 2.5", "r²SCAN": "over 2.5"}, "Marcus's_barrier_eV": {"HSE06": "over 2.5", "DD-r²SCAN": "over 2.5", "HISS": "over 2.5", "r²SCAN": "over 2.5"}, "emitted_light_eV": {"HSE06": 4.47, "DD-r²SCAN": 5.42, "HISS": 4.96, "r²SCAN": 3.8}, "its_width_at_0_K_eV": {"HSE06": 0.63, "DD-r²SCAN": 0.63, "HISS": 0.63, "r²SCAN": 0.63}, "absorbed_light_that_frees_the_carrier_eV": {"DD-r²SCAN": 9.58, "HISS": 9.1}, "doubts_on_the_cross_section": "An attractive centre often captures much faster through its hydrogen-like states.", "direct_multiphonon_cross_section_at_300_K_cm²": {"HSE06": "under 1e-24", "DD-r²SCAN": "under 1e-24", "HISS": "under 1e-24", "r²SCAN": "under 1e-24"}, "in_HSE06": {"coupling_eV_per_u½Å": 0.0011, "coupling_taken_at": "Ge_Al–Hf_Al(-1)", "Sommerfeld_factor_at_300_K": 31.0}}, "agreement_between_methods": {"the_level_lies": {"in the gap's upper half": "HSE06, DD-r²SCAN, HISS and r²SCAN"}, "the_lower_barrier_on_the_curves_is": {"the electron's": "HSE06, DD-r²SCAN, HISS and r²SCAN"}, "the_electron's_capture_is": {"not inverted": "HSE06 and r²SCAN", "inverted": "DD-r²SCAN and HISS"}, "the_hole's_capture_is": {"inverted": "HSE06, DD-r²SCAN, HISS and r²SCAN"}, "range_of_λ_among_the_hybrids_as_percent_of_its_mean": 9}, "atoms_in_HSE06": {"orbital_that_takes_the_carrier": "By Löwdin's projections at x = 0.43 and one k-point, which can make like atoms differ, it has 50% on Ge1 (mostly p), 13% on Hf1 (mostly d) and 6% on Al1 (mostly p), and 1% on the half of the atoms that is furthest from the defect.", "bonds_and_near_distances_that_change_most_Å_from_-1_to_-2": ["Al1–O10 1.988 → 2.631", "Al1–O12 1.988 → 2.631", "Al1–O11 1.988 → 2.631", "Al2–O10 1.965 → 1.883", "Al2–O11 1.965 → 1.883", "Al2–O12 1.965 → 1.883"], "columns": "atom | place at x = 0, in Å from the defect's middle | move to x = 1, in Å | moments at x = 0 and 1, in μB | Bader charges likewise", "nearest_atoms": ["Ge1 | 0.00 0.00 1.35 | 0.00 0.00 0.13 | 0.40 0.00 | 0.93 0.25", "Hf1 | 0.00 0.00 -1.35 | 0.00 0.00 0.09 | 0.15 0.00 | 2.56 2.56", "O1 | 0.94 -1.58 -0.57 | 0.01 -0.02 -0.01 | 0.02 0.00 | -1.58 -1.58", "O2 | -1.84 -0.02 -0.57 | -0.02 0.00 -0.01 | 0.02 0.00 | -1.58 -1.58", "O3 | 0.90 1.61 -0.57 | 0.01 0.02 -0.01 | 0.02 0.00 | -1.58 -1.58", "O4 | -1.10 -1.64 1.72 | -0.02 -0.05 -0.02 | 0.06 0.00 | -1.65 -1.66", "O5 | 1.97 -0.13 1.72 | 0.05 0.01 -0.02 | 0.06 0.00 | -1.65 -1.66", "O6 | -0.87 1.77 1.72 | -0.03 0.04 -0.02 | 0.06 0.00 | -1.65 -1.66", "O7 | -0.75 -1.58 -2.63 | 0.01 0.00 0.02 | 0.00 0.00 | -1.66 -1.66", "O8 | -1.00 1.44 -2.63 | 0.00 -0.01 0.02 | 0.00 0.00 | -1.66 -1.66", "O9 | 1.75 0.14 -2.63 | -0.01 0.00 0.02 | 0.00 0.00 | -1.66 -1.66", "Al1 | 0.00 0.00 4.68 | 0.00 0.00 -0.75 | 0.03 0.00 | 2.58 2.49", "Al2 | 0.00 0.00 7.35 | 0.00 0.00 -0.15 | 0.00 0.00 | 2.59 2.59", "O10 | -0.73 -1.26 6.03 | -0.03 -0.05 0.05 | 0.00 0.00 | -1.73 -1.71", "O11 | -0.72 1.26 6.03 | -0.03 0.05 0.05 | 0.00 0.00 | -1.73 -1.71", "O12 | 1.45 0.00 6.03 | 0.06 0.00 0.05 | 0.00 0.00 | -1.73 -1.71"]}, "curves_in_HSE06": {"columns": "x | Q in u½Å | the cell's energy in eV above its own minimum, of Ge_Al–Hf_Al(-1) | of Ge_Al–Hf_Al(-2). Brackets mark a point that the curve leaves out, as one charge's electrons are changing their state there or before it, and a dash one that wasn't obtained.", "points": ["-0.62 | -2.81 | 2.629 | 4.377", "-0.48 | -2.17 | 1.430 | 3.060", "-0.33 | -1.51 | 0.633 | 2.115", "-0.20 | -0.89 | 0.198 | 1.507", "0.00 | 0.00 | 0.000 | 0.995", "0.14 | 0.65 | 0.080 | 0.786", "0.29 | 1.30 | 0.279 | 0.641", "0.43 | 1.95 | 0.551 | 0.508", "0.57 | 2.60 | 0.862 | 0.362", "0.71 | 3.25 | 1.202 | 0.204", "0.86 | 3.90 | 1.579 | 0.064", "1.00 | 4.55 | 2.014 | 0.000", "1.22 | 5.57 | 2.924 | 0.262", "1.33 | 6.04 | 3.515 | 0.635", "1.46 | 6.63 | 4.541 | 1.445", "1.58 | 7.18 | (5.905) | 2.653"]}, "host_crystal": {"primitive_cell_Å": ["-4.7596 0.0000 0.0000", "2.3798 -4.1219 0.0000", "-2.3798 1.3740 4.3321"], "supercell_matrix": [[-2, -3, -1], [0, 2, -1], [3, 0, -1]], "nearest_image_Å": 12.7, "means_over_directions_in_r²SCAN": {"optical_permittivity": 3.1, "static_permittivity": 10.1, "mean_longitudinal_optical_phonon_meV": 108}, "masses_of_one_band_and_valley_in_HSE06": {"electron": {"density_of_states": 0.38, "harmonic_mean": 0.38}, "hole": {"density_of_states": 2.1, "harmonic_mean": 0.9}}}, "notes_on_the_results": {"notes_with_values_in_HSE06_unless_they_name_another_method": ["In HSE06, DD-r²SCAN, HISS and r²SCAN an atom moves by over 0.6 Å, so one straight vibration describes the change only roughly."]}, "run_times": ["HSE06 relaxation and search for lower electronic states in our DFT code, 3 runs (190 atoms): 25 to 26 s each on one H100.", "HSE06 in our DFT code: both charges' relaxations, the points of both curves, and the searches for lower electronic states (190 atoms): 190 s on one H100.", "HSE06 relaxation of the perfect supercell, and band edges in the primitive cell, in our DFT code (190 atoms): 22 s on one H200.", "HSE06 electron–phonon couplings with the band edges in our DFT code (190 atoms): 110 s on one H100.", "DD-r²SCAN in our DFT code: both charges' relaxations, the points of both curves, and the searches for lower electronic states (190 atoms): 303 s on one H100.", "DD-r²SCAN relaxation of the perfect supercell, and band edges in the primitive cell, in our DFT code (190 atoms): 14 s on one H200.", "HISS in our DFT code: both charges' relaxations, the points of both curves, and the searches for lower electronic states (190 atoms): 336 s on one H100.", "HISS relaxation of the perfect supercell, and band edges in the primitive cell, in our DFT code (190 atoms): 28 s on one H200.", "r²SCAN in our DFT code: both charges' relaxations, the points of both curves, and the searches for lower electronic states (190 atoms): 1,092 s on 32 vCPUs (Intel Xeon Platinum 8488C).", "r²SCAN relaxation of the perfect supercell, and band edges in the primitive cell, in our DFT code (190 atoms): 12 s on 32 vCPUs (AMD EPYC)."]}